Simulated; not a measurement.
{"formula": "KHg2ZnF8", "space_group": "P-1", "property": "magnetic ground state among collinear orders", "method": {"name": "r²SCAN", "program": "dft", "known_error": "On oxides and halides that come out as metals without a U in our tests, it told rightly whether a magnet has a net moment or is an antiferromagnet in 25 of 44, and gave moments to 32 of 38 that have no magnetic order. Its competing phases and elements may have used any of our builds. Put on one zero, their energies agreed within 0.13 meV per atom in nine of ten, but about one magnetic run in fifty ended in another state."}, "notes": ["The moments are spins alone, and a site's is that within a sphere whose radius is about 0.4 of its atom's shortest bond.", "A label such as F1 counts that element's sites, in the structure's order.", "The values with spin–orbit coupling rest on a further run, with no atom moved and the spins started along c. All the others leave it out.", "Without a U, r²SCAN can turn an insulating oxide or halide with moments into a metal.", "r²SCAN can give a metal moments that are too large, or that the real one lacks, and can choose the wrong order."], "caution": "Some of these results are doubtful; see the notes after them.", "values": {"magnetic_order": "ferromagnetic", "kind_of_order_is_decided_in_this_method": false, "net_moment_μB_per_formula_unit": 1.0, "magnetisation_T": 0.063, "site_moments_μB": {"Hg": 0.14, "Zn": 0.09, "F1": 0.08, "F2": 0.1, "F3": 0.08, "F4": 0.08}, "spin_polarisation_at_fermi_level_percent": -82, "whole_band_gap_of_the_insulating_spin_eV": 2.68, "with_spin_orbit": {"net_spin_moment_μB_per_formula_unit": 0.97}, "without_it_on_the_same_k_points": {"net_spin_moment_μB_per_formula_unit": 1.0}, "list_of_orders": [{"order": "parallel spins", "energy_meV_per_magnetic_atom": 0}, {"order": "no moments", "energy_meV_per_magnetic_atom": 6.9}]}, "structure": {"cell": {"a": 4.842, "b": 5.176, "c": 7.361, "alpha": 85.89, "beta": 89.14, "gamma": 88}, "sites": [["K", "1a", 0, 0, 0], ["Hg", "2i", 0.4784, 0.4866, 0.2613], ["Zn", "1b", 0, 0, 0.5], ["F", "2i", 0.1532, 0.7728, 0.7072], ["F", "2i", 0.1494, 0.7768, 0.314], ["F", "2i", 0.3256, 0.2461, 0.487], ["F", "2i", 0.43, 0.2667, 0.9706]], "relaxed_in": "r²SCAN", "starting_structure": "a calculated one from the Alexandria database"}, "ground_state": {"method": "r²SCAN", "program": "dft", "energy_above_hull_meV_per_atom": 64}, "notes_on_the_results": {"notes": ["By their coarse meshes of k-points, the list's energies can be several meV off.", "The polarisation is averaged over about 0.1 eV, and is negative since it favours the minority spin.", "The magnetic order is undecided, since the lowest states are too close to rank with confidence. One of them has no moments, and the values are for another. The pairs that F bridges at over 140° are Hg–F–Zn at 3.95 Å (143°).", "No state is clearly lower than this one, of those found from seven collinear starts. The list's distances and energies, per Hg or Zn atom, are from rougher runs with fewer k-points, on the structure relaxed from parallel spins. With the two compared states relaxed and with the full k-points, the best other state lies 3.6 meV per Hg or Zn atom higher. One rougher run, whose opposed spins are slight within the atomic spheres, ended 2.3 meV per Hg or Zn atom above parallel spins, and isn't counted among the other states.", "The ground state's Fermi level lies about 0.4 eV below a gap of about 2.2 eV, with 1 hole between them for every 12 atoms. It is a half-metal, with its gap in the majority spin. The polarisation's average reaches an edge of that gap, so the polarisation isn't a half-metal's 100% in the other spin, and the crystal may only be near one."]}}